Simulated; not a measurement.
{"what": "the Si 2p and O 1s XPS lines at a defect", "defect": "a vacancy of O", "place": "2.2 Å into the amorphous SiO₂ from interface 2, Si(111) under SiO₂", "stack": "SiO₂ on Si(111)", "series": ["XPS lines: the O vacancy in a stack of SiO₂ on Si(111), by its depth at interface 2, Si(111) under SiO₂"], "model": "The clean cell has 273 atoms and is 11.5 × 13.3 Å in the plane. It repeats 18 Å of Si and 12 Å of amorphous SiO₂, with no vacuum. In the plane the Si has r²SCAN's lattice constant (a = 5.444 Å). The film is one small, fully bonded network of about 2.3 g/cm³, which stands in for the glass. The channel's atoms with one, two and three bonds to O number 10, 1 and 0 at interface 1, and 10, 0 and 0 at interface 2. The cell is one of 48 networks that were annealed by switching bonds under a model of springs, with six H atoms on chosen sorts of site. The learned potential PET-MAD relaxed the lowest, and r²SCAN chose among eight for a low energy, a clean gap, a small field in the channel and a usual density. The cell was aged until 47 anneals and pushes with PET-MAD proposed nothing that r²SCAN put 0.01 eV lower. r²SCAN then relaxed its atoms and its period. A real interface has many local structures, and this is only one.", "method": "XPS binding energies by ΔSCF in VASP 6.6.1, with plane waves to 420 eV and PAW potentials, in the screened hybrid HSE06, the meta-GGA r²SCAN and the GGA PBEsol, each self-consistent. A binding energy is the total energy with one core electron taken from one atom, less the ground state's, with the atoms held. The valence electrons relax about the hole. The hole is spherical and has no spin, and the other core electrons are frozen, so there are no multiplets, spin–orbit splittings, satellites or widths. The structures were relaxed beforehand in our DFT code's HSE06. The runs have the one k-point (¼, ¼, ¼). The electron leaves the cell, and the hole's periodic images are removed by this study's own solution of Komsa and Pasquarello's model, with the layers' calculated optical permittivities. That leaves a lone hole at its nearest interface, with the thick layer on each side going on for ever, and with any layer of under 8.5 Å between them as it is. No layer has free carriers. The defect has the lowest form that a search found near its site, from starts that were built by rule or proposed by learned potentials. It's named as it was built, and its bonds show what it became. Only a few of the added and near atoms have a hole. Most near ones were picked for a bond to an added atom or for the largest change of their potential in our DFT code, so they aren't typical. Each charge has the spin that a search for lower electronic states found in our DFT code, and keeps it with the hole. Of the charges that stayed at the defect, those given are up to three that HSE06 has lowest as the Fermi level crosses the gap of Si, with the one at its top, and the neutral one of a bare O vacancy. None under −4 was tried, and those over +4 only for some impurities and added protons. The defect's own images are removed by that model too, with static permittivities, and its cell is lined up with the clean stack at the far atoms. The PAW files are H, O and Si_GW. VASP's warning from BRMIX comes once, as a charged cell's run starts from neutral atoms' densities, and is harmless there. Where mixing didn't settle, a run went on by direct minimisation, and any error from FEXCP is that first try's.", "known_errors": "Against measurements, this study's HSE06 values (r²SCAN's at metals) were off on average by 0.32 eV (28.4%) in 55 shifts of atoms at interfaces or defects (with the right sign in 50 of the 51 of 0.3 eV or more), 0.33 eV (12.1%) in 16 shifts between layers (with the right sign in 16 of the 16 of 0.3 eV or more) and 0.42 eV (42% of a typical shift of 1 eV) in 38 lines counted from another element's or from a metal's Fermi level. Our marks are 25% with nine right signs in ten for each of the first two groups, and 0.5 eV for the third. By those, the first misses. Without GeO₂'s values, whose miss led us to change Ge's PAW file, the first group was 0.29 eV (26.6%) off, and the first misses. 49 more measured values have no calculated one. A measured peak's assignment to a bonding is itself often inferred, and some were measured on another shell, as Ga's and Ge's 3d. Of the shifts in the first two groups, Si's 36 were 0.20 eV (10.8%) off; O's 12 were 0.50 eV (32.1%) off. As a test of the frozen core, HSE06's shifts between gas molecules were set against all-electron ΔSCF in PySCF: Si 2p was, on average over 5 shifts, 0.26 eV (12%) too large; O 1s was, on average over 15 shifts, 0.02 eV (1%) off. In r²SCAN, a cell of twice the area moved six shifts in three clean stacks by up to 0.04 eV (4% of a shift of 1 eV), and a 4 × 4 mesh of k-points by up to 0.01. A shift between two layers includes this model's interface dipole. Its error can only be judged from the band offsets, which have the functional's own error too. In our DFT code's HSE06 its barrier for holes from Si into amorphous SiO₂, as a mean over its interfaces, is 0.90 eV (20%) under the median of 4 laboratories' measurements. Over this study's defects the size checks average 0.02, 0.03 and 0.07 eV at charges 0, ±1 and ±2 (about 9, 3 and 6% of the initial-state changes), though far-reaching forms have none. At ±3 and ±4, where few have one, the correction for the defect's images averages 0.4 eV (25%). No higher charge has one, so those are the least sure. ", "conventions": "A shift is positive where the binding energy is higher, and counts from a layer's mean line in the clean stack: Si 2p from that of the Si and O 1s from that of the amorphous SiO₂. A mean line is that of the layer's regular inner atoms, with their mean initial state and the mean screening of up to three of them. A shift's initial-state part is that of the core's Kohn–Sham level in the ground state, and its final-state part is the rest, which comes from how the hole is screened. Each binding energy is calculated as a difference from the same line in a gas, and put on an absolute scale by the measured Si 2p at 107.3 eV in SiH₄ (as given in Ozaki, arXiv:1607.05544, 2016) and O 1s at 539.9 eV in H₂O (as given in Huang, J. Chem. Theory Comput., 20, 7990, 2024). A shift uses no measured value. The valence edge of Si is its bulk's, at the layer's middle in the clean stack, in each functional's own bands, and a crystal's includes spin–orbit coupling. Its distance from this cell's last filled level is our DFT code's, with r²SCAN's for PBEsol. A measurement from the Fermi level is higher by that level's height over the edge. An IAO charge is an atom's charge in our DFT code's intrinsic atomic orbitals, in HSE06, without the hole. Atoms keep their numbers in the clean stack. A depth counts from the plane that divides two layers, which an interface's own atoms can lie on either side of. Both interfaces are Si(111) under SiO₂. Added atoms follow the last. A change is an atom's binding energy with the defect, less its own in the clean stack. Places in Å count from the defect's centre, with z across the layers. A size check is what a cell of twice the area, relaxed again, would add to a line's initial-state part, going by the potential at that atom in our DFT code's HSE06. The values don't include it.", "mean_lines_of_the_clean_stack": [{"line": "Si 2p", "layer": "Si", "inner_atoms": 96, "of_which_a_hole_counts_in_the_mean": 1, "shift_eV": "the zero", "Si 2p binding energy from the valence edge of Si, eV": {"HSE06": 99.15, "r²SCAN": 99.3, "PBEsol": 99.62}, "standard_deviation_of_their_initial_state_shifts_in_PBEsol_eV": 0.06, "slope_of_the_layer's_initial_state_shifts_along_z_in_PBEsol_eV_per_nm": 0.0, "part of the line that is screening by the other layers, in the continuum model, eV": 0.03}, {"line": "Si 2p", "layer": "amorphous SiO₂", "inner_atoms": 20, "of_which_a_hole_counts_in_the_mean": 3, "shift_eV": {"HSE06": 3.85, "r²SCAN": 3.96, "PBEsol": 3.58}, "Si 2p binding energy from the valence edge of Si, eV": {"HSE06": 103.0, "r²SCAN": 103.26, "PBEsol": 103.21}, "standard_deviation_of_their_initial_state_shifts_in_PBEsol_eV": 0.15, "slope_of_the_layer's_initial_state_shifts_along_z_in_PBEsol_eV_per_nm": 0.16, "part of the line that is screening by the other layers, in the continuum model, eV": -0.21}, {"line": "O 1s", "layer": "amorphous SiO₂", "inner_atoms": 45, "of_which_a_hole_counts_in_the_mean": 3, "shift_eV": "the zero", "O 1s binding energy from the valence edge of Si, eV": {"HSE06": 532.16, "r²SCAN": 532.48, "PBEsol": 532.66}, "standard_deviation_of_their_initial_state_shifts_in_PBEsol_eV": 0.13, "slope_of_the_layer's_initial_state_shifts_along_z_in_PBEsol_eV_per_nm": 0.16, "part of the line that is screening by the other layers, in the continuum model, eV": -0.2}], "the_same_atoms_in_the_clean_stack": [{"atom": "Si177", "place": "2.3 Å into the amorphous SiO₂ from interface 2", "bonds_angstrom": {"O262": 1.611, "O206": 1.614, "O237": 1.622, "O212": 1.623}, "iao_charge": 1.82, "Si 2p shift, eV": {"HSE06": 3.57, "r²SCAN": 3.68, "PBEsol": 3.29}, "parts_of_PBEsol's_shift_eV": {"initial_state": 1.3, "final_state": 1.99}}, {"atom": "Si169", "place": "2.1 Å into the amorphous SiO₂ from interface 2", "bonds_angstrom": {"O258": 1.585, "O260": 1.599, "O237": 1.612, "O191": 1.616}, "iao_charge": 1.82, "Si 2p shift, eV": {"HSE06": 3.32, "r²SCAN": 3.44, "PBEsol": 3.05}, "parts_of_PBEsol's_shift_eV": {"initial_state": 1.06, "final_state": 1.99}}, {"atom": "O212", "place": "2.6 Å into the amorphous SiO₂ from interface 2", "bonds_angstrom": {"Si177": 1.623, "Si154": 1.634}, "bond_angles_degrees": [130], "iao_charge": -0.92, "O 1s shift, eV": {"HSE06": -0.26, "r²SCAN": -0.27, "PBEsol": -0.29}, "parts_of_PBEsol's_shift_eV": {"initial_state": 0.11, "final_state": -0.4}}], "with_the_defect": [{"charge": "0", "net_spin_moment_mu_B": 0, "Fermi levels at which our DFT code's HSE06 has it lowest of the charges that stayed at the defect, in eV over the valence edge of Si where that layer comes nearest, in a gap of 1.13 eV": [0.0, 1.13], "place": "2.2 Å into the amorphous SiO₂ from interface 2", "new_bonds_angstrom": {"Si169–Si177": 2.38}, "atoms_with_a_hole": [{"atom": "Si177", "which": "1.4 Å from the defect's centre", "place": "2.4 Å into the amorphous SiO₂ from interface 2", "bonds_angstrom": {"O262": 1.626, "O206": 1.627, "O212": 1.642, "Si169": 2.379}, "iao_charge": 1.38, "Si 2p shift, eV": {"HSE06": 2.85, "r²SCAN": 2.91, "PBEsol": 2.61}, "parts_of_PBEsol's_shift_eV": {"initial_state": 1.03, "final_state": 1.58}, "change_eV": {"HSE06": -0.72, "r²SCAN": -0.77, "PBEsol": -0.68}, "parts_of_PBEsol's_change_eV": {"initial_state": -0.27, "final_state": -0.41}, "size_check_eV": -0.02}, {"atom": "Si169", "which": "1.3 Å from the defect's centre", "place": "2.2 Å into the amorphous SiO₂ from interface 2", "bonds_angstrom": {"O258": 1.605, "O260": 1.612, "O191": 1.641, "Si177": 2.379}, "iao_charge": 1.36, "Si 2p shift, eV": {"HSE06": 2.67, "r²SCAN": 2.73, "PBEsol": 2.44}, "parts_of_PBEsol's_shift_eV": {"initial_state": 0.86, "final_state": 1.58}, "change_eV": {"HSE06": -0.65, "r²SCAN": -0.7, "PBEsol": -0.61}, "parts_of_PBEsol's_change_eV": {"initial_state": -0.2, "final_state": -0.41}, "size_check_eV": -0.01}, {"atom": "O212", "which": "2.6 Å from the defect's centre", "place": "2.6 Å into the amorphous SiO₂ from interface 2", "bonds_angstrom": {"Si154": 1.637, "Si177": 1.642}, "bond_angles_degrees": [122], "iao_charge": -0.92, "O 1s shift, eV": {"HSE06": -0.64, "r²SCAN": -0.65, "PBEsol": -0.64}, "parts_of_PBEsol's_shift_eV": {"initial_state": 0.01, "final_state": -0.65}, "change_eV": {"HSE06": -0.37, "r²SCAN": -0.38, "PBEsol": -0.35}, "parts_of_PBEsol's_change_eV": {"initial_state": -0.1, "final_state": -0.25}, "size_check_eV": 0.0}], "near_atoms_angstrom": {"Si169": [0.0, -1.33, -0.04], "Si177": [1.12, 0.76, -0.2], "O260": [-0.76, -1.55, 1.37], "O262": [1.11, 1.6, 1.2], "O206": [0.8, 1.84, -1.37], "O258": [-1.02, -1.97, -1.1], "O191": [1.39, -2.21, -0.14], "O212": [2.59, 0.07, -0.41], "O263": [-1.71, 1.83, -0.97], "Si180": [-0.56, 2.61, -1.78], "Si154": [2.85, -1.52, -0.17], "O219": [-3.3, 0.01, -0.07], "Si7": [-0.71, -1.54, 3.0], "Si185": [-3.09, 1.59, -0.2], "Si12": [1.18, 1.71, 2.84], "Si24": [-0.79, 0.71, 3.66], "O226": [-2.97, 2.18, 1.29]}, "PBEsol's initial-state changes of the near atoms' lines, with no hole, eV": {"Si169 2p": -0.2, "Si177 2p": -0.27, "O260 1s": 0.01, "O262 1s": 0.03, "O206 1s": -0.03, "O258 1s": 0.04, "O191 1s": -0.07, "O212 1s": -0.1, "O263 1s": 0.12, "Si180 2p": 0.06, "Si154 2p": -0.1, "O219 1s": 0.0, "Si7 2p": 0.01, "Si185 2p": 0.03, "Si12 2p": 0.01, "Si24 2p": -0.15, "O226 1s": 0.03}}], "agreement_of_the_functionals_on_the_changes": {"margin": 0.1, "all methods": {"on_each_atom's_sign": {"agree": 3, "disagree": 0}, "on_each_pair's_order": {"agree": 2, "disagree": 0, "too_close_to_tell": 1}}, "r²SCAN against HSE06": {"on_each_atom's_sign": {"agree": 3, "disagree": 0}, "on_each_pair's_order": {"agree": 2, "disagree": 0, "too_close_to_tell": 1}, "mean_difference": -0.0367, "mean_absolute_difference_as_percent_of_the_mean_size": 6.3, "mean_absolute_difference_in_changes_between_atoms_as_percent_of_their_mean_size": 11.4}, "PBEsol against HSE06": {"on_each_atom's_sign": {"agree": 3, "disagree": 0}, "on_each_pair's_order": {"agree": 2, "disagree": 0, "too_close_to_tell": 1}, "mean_difference": 0.0333, "mean_absolute_difference_as_percent_of_the_mean_size": 5.7, "mean_absolute_difference_in_changes_between_atoms_as_percent_of_their_mean_size": 5.7}}, "median minutes for one hole on 32 CPUs, with each functional starting from the last one's orbitals": {"PBEsol": 4.9, "r²SCAN": 5.6, "HSE06": 20.9}, "run_times": ["single points of the ground state in VASP, in PBEsol, then r²SCAN, then HSE06, 2 runs (272 to 273 atoms): 3,321 to 3,846 s each on 32 vCPUs (AMD EPYC).", "single points with a core hole in VASP, in PBEsol, then r²SCAN, then HSE06, 13 runs (272 to 273 atoms): 1,412 to 2,916 s each on 32 vCPUs (AMD EPYC, Intel Xeon)."]}